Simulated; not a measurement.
{"formula": "Sr12MgZn5", "space_group": "Immm", "property": "relaxed structure and formation energy", "method": {"name": "r²SCAN", "program": "dft", "known_error": "On alloys and other crystals with few anions or none in our tests, it missed measured formation enthalpies by 0.05 eV per atom and volumes by 1.5% on average. Its competing phases and elements may have used any of our builds. Put on one zero, their energies agreed within 0.13 meV per atom in nine of ten, but about one magnetic run in fifty ended in another state."}, "notes": ["A learned potential took the relaxation's first steps, and DFT finished it. No distortion of lower symmetry was looked for, except any that an order of spins or orbitals brings, so the crystal may be unstable against one.", "The hull is built from a list of measured and predicted phases of these elements, in the same method. Most of those were relaxed by a learned potential and then loosely by DFT, which in a few left the potential's cell as it was.", "The states at the Fermi level are averaged over about 0.1 eV.", "A label such as Sr1 counts that element's sites, in the structure's order.", "The formation energy is relative to fcc Sr (ferromagnetic in r²SCAN, unlike the real metal; the moments lower that metal by about 8 meV per Sr atom), hcp Mg and hcp Zn.", "Our list of phases has no other structure of this formula, so none was compared.", "r²SCAN can give a metal moments that are too large, or that the real one lacks, and can choose the wrong order."], "caution": "Some of these results are doubtful; see the notes after them.", "values": {"formation_energy_eV_per_atom": -0.096, "energy_above_hull_meV_per_atom": 25, "cohesive_energy_eV_per_atom": 1.8, "band_gap_eV": 0.0, "states_at_fermi_level_per_eV_per_atom": 0.78, "unenhanced_sommerfeld_coefficient_mJ_per_K2_per_mol_of_atoms": 1.85, "density_g_per_cm3": 3.26, "volume_Å3_per_atom": 39.73, "magnetic_order": "ferrimagnetic", "kind_of_order_is_decided_in_this_method": false, "net_moment_μB_per_formula_unit": 0.01, "dimensions_of_bonding": 3, "is_polar": false, "nearest_neighbours_Å": {"Zn–Zn": 2.56, "Sr–Zn": 3.28, "Sr–Mg": 3.76}, "neighbours": {"Sr1": "3 Zn (1 at 3.28, 1 at 3.47 and 1 at 4.01 Å), 1 Mg at 3.76 Å and 9 Sr at 4.06 to 4.24 Å", "Sr2": "3 Zn (1 at 3.30 and 2 at 3.34 Å), 1 Mg at 3.92 Å and 8 Sr at 3.96 to 4.28 Å", "Sr3": "4 Zn (2 at 3.36, 1 at 3.50 and 1 at 3.58 Å) and 7 Sr at 3.99 to 4.28 Å", "Mg": "8 Sr (4 at 3.76 and 4 at 3.92 Å)", "Zn1": "8 Sr (4 at 3.47 and 4 at 3.58 Å)", "Zn2": "8 Sr (2 at 3.28, 4 at 3.34 and 2 at 3.50 Å)", "Zn3": "1 Zn at 2.56 Å and 8 Sr (2 at 3.30, 4 at 3.36 and 2 at 4.01 Å)"}, "lowest_mixture_of_other_formulas": [{"formula": "SrZn", "space_group": "Pnma", "share_of_atoms": 0.556, "formation_energy_eV_per_atom": -0.201, "structure_is_from": "the Materials Project"}, {"formula": "Sr", "share_of_atoms": 0.361}, {"formula": "SrMg2", "space_group": "P6_3/mmc", "share_of_atoms": 0.083, "formation_energy_eV_per_atom": -0.111, "structure_is_from": "the Materials Project"}], "energy_above_that_mixture_meV_per_atom": 25}, "structure": {"cell": {"a": 10.722, "b": 11.305, "c": 11.8}, "sites": [["Sr", "8l", 0, 0.1849, 0.2653], ["Sr", "8m", 0.315, 0, 0.1679], ["Sr", "8n", 0.2227, 0.3235, 0], ["Mg", "2a", 0, 0, 0], ["Zn", "2c", 0.5, 0.5, 0], ["Zn", "4h", 0, 0.3399, 0.5], ["Zn", "4j", 0.5, 0, 0.3915]], "relaxed_in": "r²SCAN", "before_relaxation": {"source": "a calculated one from the Alexandria database", "space_group": "Immm", "cell": {"a": 10.796, "b": 11.282, "c": 11.748}, "sites": [["Sr", "8l", 0, 0.1885, 0.2614], ["Sr", "8m", 0.3104, 0, 0.1699], ["Sr", "8n", 0.2253, 0.3215, 0], ["Mg", "2a", 0, 0, 0], ["Zn", "2c", 0.5, 0.5, 0], ["Zn", "4h", 0, 0.3433, 0.5], ["Zn", "4j", 0.5, 0, 0.3891]]}}, "notes_on_the_results": {"notes": ["The relaxed crystal is itself among the listed phases, one from Alexandria.", "The magnetic order is undecided, since the lowest states are too close to rank with confidence."]}, "run_times": {"relaxation_and_ground_state": ["The learned potential PET-MAD, first guess at the structure, which DFT may not use (18 atoms): 12 s on 4 vCPUs (AMD EPYC).", "r²SCAN single point (18 atoms, 16 k-points, spin-polarised): 2.0 min on 4 vCPUs (AMD EPYC).", "r²SCAN single point, 11 runs (light settings): from 11 s (18 atoms, 72 k-points) to 3.7 min (72 atoms, 16 k-points, spin-polarised) on 16 vCPUs (AMD EPYC), summing to 14 min.", "r²SCAN relaxation, 8 runs (spin-polarised): from 67 s (18 atoms, 192 k-points, 2 steps) to 21 min (72 atoms, 48 k-points, 5 steps) on 16 vCPUs (AMD EPYC), summing to 40 min.", "r²SCAN single point with band energies (18 atoms, 192 k-points, bands at 70 k-points, spin-polarised): 2.3 min on 16 vCPUs (AMD EPYC).", "Together these used 15 vCPU-hours."]}}